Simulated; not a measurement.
{"formula": "Cs3Ta(O2)4", "space_group": "I-42m", "property": "electronic permittivity and Born charges", "method": {"name": "HSE06 perturbation theory, with the ions held, on the structure from r²SCAN", "program": "dft", "known_error": "In our tests of HSE06 on 19 crystals without moments, the electronic permittivity was typically 2% from the measured one, and at worst 35% too low."}, "notes": ["The indices and the reflectance, at normal incidence, hold well below the gap and above the vibrations, and the polarisability is by Clausius and Mossotti's relation. A single permittivity is a mean over directions, and the single index and the reflectance follow from the mean electronic permittivity. The principal indices are listed lowest first, and the birefringence is their spread.", "Tensors have x along a and y in the plane of a and b, and a Born tensor is that of the atom at its site's listed position, with a row for each direction of the field. An element's sites are numbered in the structure's order.", "The structure's stability wasn't tested in HSE06.", "The values leave out spin–orbit coupling.", "The remaining notes are on the crystal's structure and ground state.", "In a wide-gap oxide of Ti, V, Nb, Ta, Mo or W, the gap in r²SCAN is typically 0 to 15% below the measured edge of absorption, by our tests."], "values": {"electronic_permittivity": 2.67, "refractive_index": 1.63, "principal_refractive_indices": [1.627, 1.627, 1.647], "birefringence": 0.02, "reflectance_below_the_gap": 0.058, "electronic_polarisability_Å3_per_formula_unit": 19.5, "electronic_permittivity_tensor": [[2.65, 0, 0], [0, 2.65, 0], [0, 0, 2.71]], "born_charges_e": [{"site": "Cs1", "mean": 1.49, "tensor": [[1.39, 0, 0], [0, 1.39, 0], [0, 0, 1.69]]}, {"site": "Cs2", "mean": 1.4, "tensor": [[1.52, 0.06, 0], [-0.06, 1.52, 0], [0, 0, 1.15]]}, {"site": "Ta", "mean": 4.1, "tensor": [[4.49, 0, 0], [0, 4.49, 0], [0, 0, 3.32]]}, {"site": "O1", "mean": -1.05, "tensor": [[-0.93, -0.12, 0.4], [-0.12, -0.93, 0.4], [0.29, 0.29, -1.28]]}, {"site": "O2", "mean": -1.05, "tensor": [[-1.3, -0.54, 0.02], [-0.54, -1.3, 0.02], [0.11, 0.11, -0.55]]}]}, "structure": {"cell": {"a": 7.435, "c": 8.292}, "sites": [["Cs", "2a", 0, 0, 0], ["Cs", "4d", 0, 0.5, 0.25], ["Ta", "2b", 0, 0, 0.5], ["O", "8i", 0.1294, 0.1294, 0.3227], ["O", "8i", 0.1953, 0.1953, 0.4821]], "relaxed_in": "r²SCAN", "starting_structure": "a calculated one from the Materials Project"}, "ground_state": {"method": "r²SCAN", "program": "dft", "energy_above_hull_meV_per_atom": 102, "magnetic_order": "none"}, "run_times": {"this_property": ["HSE06 single point (12 atoms, 16 k-points): 11 s on 16 vCPUs (AMD EPYC).", "HSE06 DFPT permittivity and Born charges with their ground state (12 atoms, 16 k-points, further k-points of its own for the field's response): 39 s on 16 vCPUs (AMD EPYC).", "Together these used 13 vCPU-minutes."]}}